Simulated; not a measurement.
{"formula": "CaYP7O20", "space_group": "C2/c", "property": "phonon spectrum", "method": {"name": "harmonic phonons by finite displacements in r²SCAN", "program": "The DFT code for the forces and phonopy 4.13 for the interpolation, with our own scripts for the force constants and sums", "known_error": "In our tests of r²SCAN on insulators without moments, the highest optical frequency at Γ, without any longitudinal shift, was typically 1.3% from the measured one (91 crystals) and the entropy at 298 K 1.2% (62), with nine in ten within about 6 and 4%, but one soft polar mode was 30% too low."}, "notes": ["The force constants are from frozen waves at 6 distinct wavevectors, on a superlattice that is at least 13 Å across.", "The LO–TO splitting is from Born charges and ε∞ found by perturbation theory with r²SCAN.", "The sums over the modes are given whether or not the crystal survives to each temperature, and leave out anharmonicity and thermal expansion.", "An instability between the calculated wavevectors could be missed, as could a weak one to a uniform strain.", "The Debye temperature is that of a Debye spectrum with the same mean frequency, and can lie far from the usual one, which rests on the sound waves.", "The dispersion's lines are in the reciprocal axes of the conventional cell, and run from Γ up to the wave that doubles the primitive cell. A point with * is interpolated, which is least sure for the lowest branches, and can make a real mode imaginary. At ζ = 0 the longitudinal modes have their shift for that direction. Only the lowest and the highest modes are listed, and … stands for the rest.", "Wavevectors q are in the reciprocal axes of the conventional cell.", "The remaining notes are on the crystal's structure and ground state.", "The gap in r²SCAN is typically 20 to 30% too narrow, by our tests."], "structure": {"cell": {"a": 24.846, "b": 6.9, "c": 10.728, "beta": 107.54}, "sites": [["Ca", "4a", 0, 0, 0], ["Y", "4c", 0.25, 0.25, 0], ["P", "4e", 0, 0.6428, 0.25], ["P", "8f", 0.0874, 0.3683, 0.2424], ["P", "8f", 0.1401, 0.121, 0.4617], ["P", "8f", 0.1784, 0.4273, 0.6702], ["O", "8f", 0.0112, 0.2581, 0.6392], ["O", "8f", 0.0521, 0.4922, 0.3123], ["O", "8f", 0.0558, 0.217, 0.156], ["O", "8f", 0.0818, 0.0658, 0.4504], ["O", "8f", 0.1155, 0.4795, 0.6721], ["O", "8f", 0.139, 0.296, 0.3589], ["O", "8f", 0.1691, 0.2242, 0.5994], ["O", "8f", 0.1817, 0.024, 0.9449], ["O", "8f", 0.1957, 0.426, 0.0887], ["O", "8f", 0.2148, 0.3954, 0.8062]], "relaxed_in": "r²SCAN", "starting_structure": "a calculated one from the Materials Project"}, "values": {"has_imaginary_modes": false, "highest_frequency_cm-1": 1384, "optical_frequencies_at_gamma_cm-1": [33, 51, 56, 58, 63, 68, 75, 76, 76, 80, 80, 87, 88, 92, 93, 95, 98, 100, 102, 112, 112, 126, 130, 131, 132, 140, 140, 154, 157, 163, 167, 167, 177, 180, 185, 186, 191, 194, 197, 201, 205, 214, 216, 222, 223, 229, 233, 235, 241, 243, 249, 250, 253, 263, 266, 267, 272, 274, 276, 281, 286, 300, 302, 305, 309, 318, 322, 327, 331, 331, 340, 351, 362, 364, 379, 381, 384, 388, 393, 396, 399, 414, 425, 433, 434, 438, 438, 449, 452, 454, 467, 470, 471, 477, 484, 491, 493, 498, 503, 506, 515, 526, 526, 527, 538, 543, 544, 548, 551, 551, 558, 567, 577, 578, 581, 660, 664, 682, 684, 709, 711, 718, 728, 756, 759, 764, 765, 767, 770, 790, 790, 932, 933, 935, 954, 975, 985, 999, 1022, 1035, 1045, 1056, 1057, 1077, 1084, 1085, 1088, 1130, 1132, 1135, 1135, 1170, 1170, 1173, 1179, 1182, 1195, 1246, 1252, 1252, 1290, 1301, 1305, 1309, 1314, 1316, 1316, 1346, 1357, 1366, 1384], "frequencies_at_zone_boundary_cm-1": {"q = (1/2, 1/2, 0)": [27, 31, 44, 51, 56, 58, 60, 64, 67, 68, 70, 70, 77, 80, 84, 85, 92, 92, 98, 101, 103, 104, 113, 114, 116, 127, 138, 138, 143, 149, 150, 159, 159, 163, 170, 173, 181, 183, 184, 194, 195, 200, 200, 204, 208, 212, 218, 221, 221, 232, 235, 241, 241, 250, 250, 256, 261, 265, 265, 276, 277, 281, 286, 290, 294, 303, 308, 315, 318, 319, 324, 332, 340, 340, 347, 362, 372, 380, 380, 386, 393, 396, 398, 401, 410, 420, 432, 436, 438, 442, 452, 452, 455, 463, 471, 474, 478, 483, 483, 490, 492, 499, 510, 510, 525, 527, 534, 536, 536, 539, 547, 553, 554, 564, 566, 577, 581, 588, 660, 665, 684, 687, 710, 714, 717, 723, 754, 755, 764, 766, 773, 774, 786, 792, 933, 933, 935, 951, 977, 984, 990, 1020, 1038, 1066, 1068, 1068, 1082, 1083, 1103, 1106, 1131, 1133, 1144, 1144, 1172, 1173, 1174, 1174, 1179, 1190, 1250, 1250, 1282, 1283, 1304, 1306, 1314, 1314, 1321, 1336, 1340, 1351, 1358, 1374], "q = (1, 0, 0)": [28, 40, 41, 41, 46, 52, 57, 58, 58, 60, 77, 77, 78, 83, 84, 84, 90, 91, 96, 98, 105, 109, 112, 114, 114, 133, 136, 138, 140, 150, 150, 154, 162, 164, 170, 177, 184, 186, 189, 197, 197, 198, 200, 206, 210, 211, 214, 223, 230, 231, 232, 235, 243, 253, 254, 257, 269, 270, 270, 277, 278, 278, 280, 294, 297, 308, 310, 311, 312, 312, 330, 331, 335, 342, 350, 362, 365, 380, 381, 384, 391, 391, 397, 399, 416, 427, 433, 434, 438, 439, 451, 452, 462, 469, 469, 473, 477, 490, 491, 493, 498, 504, 513, 513, 524, 529, 530, 540, 540, 542, 552, 553, 555, 555, 567, 577, 580, 591, 660, 664, 683, 684, 712, 712, 716, 725, 756, 761, 765, 768, 769, 777, 784, 795, 933, 933, 935, 974, 986, 996, 1002, 1022, 1033, 1046, 1054, 1059, 1080, 1088, 1091, 1093, 1131, 1133, 1134, 1135, 1170, 1171, 1177, 1183, 1184, 1195, 1246, 1252, 1253, 1292, 1305, 1308, 1308, 1314, 1314, 1344, 1359, 1362, 1366, 1384], "q = (1/2, 1/2, 1/2)": [33, 43, 44, 54, 56, 57, 60, 62, 66, 68, 74, 74, 75, 81, 85, 86, 88, 90, 93, 98, 98, 104, 106, 120, 122, 126, 131, 133, 144, 152, 156, 157, 160, 167, 171, 173, 178, 183, 186, 186, 193, 200, 202, 207, 209, 212, 216, 217, 232, 235, 240, 241, 243, 246, 248, 252, 263, 266, 268, 274, 275, 279, 283, 287, 300, 302, 307, 307, 315, 316, 326, 330, 347, 348, 352, 353, 368, 369, 382, 382, 393, 394, 412, 413, 421, 422, 425, 425, 433, 433, 455, 456, 462, 462, 472, 474, 478, 481, 490, 492, 494, 497, 509, 515, 516, 522, 532, 533, 541, 543, 549, 550, 562, 565, 566, 567, 582, 583, 662, 664, 687, 688, 710, 714, 715, 720, 758, 759, 760, 761, 777, 782, 782, 786, 935, 935, 952, 954, 964, 968, 1009, 1009, 1049, 1059, 1065, 1068, 1082, 1084, 1099, 1104, 1131, 1133, 1143, 1145, 1172, 1174, 1175, 1177, 1179, 1179, 1252, 1252, 1281, 1285, 1304, 1307, 1314, 1316, 1326, 1331, 1338, 1340, 1370, 1371], "q = (0, 0, 1/2)": [40, 40, 46, 46, 51, 51, 58, 58, 63, 63, 73, 73, 80, 80, 81, 81, 92, 92, 97, 97, 104, 104, 113, 113, 124, 124, 132, 132, 145, 145, 153, 153, 168, 168, 170, 170, 180, 180, 194, 194, 197, 197, 212, 212, 214, 214, 221, 221, 230, 230, 235, 235, 249, 249, 256, 256, 262, 262, 268, 268, 270, 270, 287, 287, 303, 303, 305, 305, 320, 320, 330, 330, 343, 343, 352, 352, 368, 368, 383, 383, 391, 391, 412, 412, 420, 420, 431, 431, 432, 432, 454, 454, 464, 464, 474, 474, 484, 484, 487, 487, 501, 501, 514, 514, 525, 525, 539, 539, 544, 544, 551, 551, 566, 566, 569, 569, 579, 579, 662, 662, 684, 684, 709, 709, 720, 720, 757, 757, 765, 765, 782, 782, 784, 784, 935, 935, 967, 967, 977, 977, 1014, 1014, 1044, 1044, 1050, 1050, 1083, 1083, 1088, 1088, 1132, 1132, 1135, 1135, 1170, 1170, 1176, 1176, 1184, 1184, 1249, 1249, 1288, 1288, 1304, 1304, 1313, 1313, 1321, 1321, 1357, 1357, 1380, 1380], "q = (1, 0, 1/2)": [41, 41, 43, 43, 53, 53, 58, 58, 60, 60, 70, 70, 74, 74, 86, 86, 90, 90, 99, 99, 109, 109, 117, 117, 121, 121, 140, 140, 146, 146, 154, 154, 159, 159, 170, 170, 181, 181, 192, 192, 195, 195, 209, 209, 216, 216, 225, 225, 228, 228, 236, 236, 245, 245, 253, 253, 261, 261, 268, 268, 275, 275, 290, 290, 300, 300, 311, 311, 313, 313, 334, 334, 343, 343, 350, 350, 367, 367, 384, 384, 389, 389, 412, 412, 422, 422, 430, 430, 434, 434, 453, 453, 471, 471, 474, 474, 476, 476, 486, 486, 500, 500, 516, 516, 525, 525, 540, 540, 546, 546, 553, 553, 562, 562, 569, 569, 583, 583, 662, 662, 683, 683, 709, 709, 718, 718, 759, 759, 764, 764, 776, 776, 789, 789, 934, 934, 957, 957, 994, 994, 1014, 1014, 1043, 1043, 1049, 1049, 1079, 1079, 1092, 1092, 1132, 1132, 1134, 1134, 1171, 1171, 1177, 1177, 1184, 1184, 1249, 1249, 1282, 1282, 1304, 1304, 1315, 1315, 1322, 1322, 1357, 1357, 1381, 1381]}, "dispersion_cm-1": {"(ζ, 0, 0)": {"ζ = 0": [0, 0, 0, 33, 51, 56, 58, 63, 68, 75, 76, 76, 80, 81, 87, 88, 92, "…", 1344, 1357, 1362, 1366, 1384], "ζ = 1/2*": [24, 26, 29, 34, 50, 55, 59, 63, 66, 68, 70, 76, 77, 82, 87, "…", 1344, 1358, 1362, 1366, 1384], "ζ = 1": [28, 40, 41, 41, 46, 52, 57, 58, 58, 60, 77, 77, 78, 83, 84, "…", 1344, 1359, 1362, 1365, 1384]}, "(0, ζ, 0)": {"ζ = 0": [0, 0, 0, 33, 51, 56, 58, 63, 68, 75, 76, 76, 80, 81, 87, 88, 92, "…", 1339, 1346, 1357, 1366, 1384], "ζ = 1/2*": [27, 32, 43, 51, 56, 57, 61, 63, 69, 70, 71, 73, 75, 79, 82, "…", 1337, 1338, 1351, 1358, 1374], "ζ = 1": [28, 40, 41, 41, 46, 52, 57, 58, 58, 60, 77, 77, 78, 83, 84, "…", 1344, 1359, 1362, 1365, 1384]}, "(0, 0, ζ)": {"ζ = 0": [0, 0, 0, 33, 51, 56, 58, 63, 68, 75, 76, 76, 80, 81, 87, 88, 92, "…", 1327, 1357, 1366, 1369, 1384], "ζ = 1/4*": [24, 30, 37, 39, 49, 54, 57, 62, 64, 71, 72, 72, 78, 80, 86, "…", 1326, 1357, 1361, 1375, 1383], "ζ = 1/2": [40, 40, 46, 46, 51, 51, 58, 58, 63, 63, 73, 73, 80, 80, 81, 81, 92, 92, 97, 97, 104, 104, 113, 113, 124, 124, 132, 132, 145, 145, "…", 1304, 1304, 1313, 1313, 1321, 1321, 1357, 1357, 1380, 1380]}}, "density_of_states": {"bin_width_cm-1": 100, "percent_of_modes": [11, 13, 13, 10, 11, 9, 2, 7, 0, 4, 5, 6, 2, 6]}, "mean_frequency_cm-1": 530, "mean_frequency_by_element_cm-1": {"Ca": 229, "Y": 192, "P": 642, "O": 523}, "debye_temperature_of_the_mean_frequency_K": 1017, "widest_gap_cm-1": 136, "branch_groups": [{"branches": 90, "range_cm-1": [0, 442], "kinetic_energy_percent": {"O": 72, "P": 15}}, {"branches": 28, "range_cm-1": [449, 591], "kinetic_energy_percent": {"O": 68, "P": 31}}, {"branches": 2, "range_cm-1": [660, 665], "kinetic_energy_percent": {"O": 61, "P": 39}}, {"branches": 2, "range_cm-1": [681, 688], "kinetic_energy_percent": {"O": 57, "P": 43}}, {"branches": 4, "range_cm-1": [706, 729], "kinetic_energy_percent": {"P": 54, "O": 45}}, {"branches": 8, "range_cm-1": [754, 796], "kinetic_energy_percent": {"P": 58, "O": 42}}, {"branches": 8, "range_cm-1": [932, 1023], "kinetic_energy_percent": {"O": 77, "P": 23}}, {"branches": 8, "range_cm-1": [1033, 1118], "kinetic_energy_percent": {"O": 82, "P": 18}}, {"branches": 4, "range_cm-1": [1130, 1146], "kinetic_energy_percent": {"O": 85, "P": 15}}, {"branches": 6, "range_cm-1": [1170, 1195], "kinetic_energy_percent": {"O": 76, "P": 24}}, {"branches": 4, "range_cm-1": [1246, 1292], "kinetic_energy_percent": {"O": 57, "P": 43}}, {"branches": 10, "range_cm-1": [1301, 1384], "kinetic_energy_percent": {"O": 58, "P": 42}}], "zero_point_energy_meV_per_atom": 98.6, "vibrational_free_energy_meV_per_atom": {"50 K": 98, "100 K": 96, "200 K": 88, "298 K": 73, "600 K": -2, "1000 K": -152}, "vibrational_entropy_J_per_K_mol_atoms": {"50 K": 1.8, "100 K": 5.1, "200 K": 11.6, "298 K": 17.1, "600 K": 30.0, "1000 K": 41.4}, "isochoric_heat_capacity_J_per_K_mol_atoms": {"50 K": 3.1, "100 K": 6.7, "200 K": 12.1, "298 K": 15.6, "600 K": 21.0, "1000 K": 23.3}, "isochoric_specific_heat_at_298_K_J_per_g_K": 0.68, "mean_on_site_force_constant_N_per_m": {"Ca": 146, "Y": 255, "P": 1049, "O": 403}, "rms_displacement_along_one_axis_at_298_K_Å": {"Ca": 0.096, "Y": 0.087, "P": 0.1, "O": 0.146}, "rms_displacement_along_one_axis_at_0_K_Å": {"Ca": 0.049, "Y": 0.038, "P": 0.045, "O": 0.068}, "rms_displacement_by_axis_at_298_K_Å": {"Ca": {"a": 0.096, "b": 0.093, "c": 0.099}, "Y": {"a": 0.092, "b": 0.085, "c": 0.084}, "P": {"a": 0.098, "b": 0.099, "c": 0.101}, "O": {"a": 0.149, "b": 0.148, "c": 0.144}}}, "ground_state": {"method": "r²SCAN", "program": "dft", "energy_above_hull_meV_per_atom": 3, "magnetic_order": "none"}, "notes_on_the_results": {"notes": ["The optical frequencies at Γ are without the shift of the longitudinal modes, which takes none above the highest.", "The zone's boundary is listed only where a wave doubles the cell. The softest mode there has 78% of its kinetic energy on O and 13% on P. O moves furthest."]}, "run_times": {"this_property": ["r²SCAN single point, 407 runs: from 18 s (58 atoms, 32 k-points) to 3.8 min (116 atoms, 16 k-points) on 16 vCPUs, summing to 6.7 h.", "r²SCAN DFPT permittivity and Born charges with their ground state (58 atoms, 15 k-points, further k-points of its own for the field's response): 41 s on 16 vCPUs (AMD EPYC).", "phonopy, phonon spectrum and thermal properties from given force constants (58 atoms): 80 s on 4 vCPUs (Intel Xeon).", "phonopy, phonon density of states from given force constants (58 atoms): 21 s on 4 vCPUs (Intel Xeon).", "phonopy, phonon dispersion from given force constants (58 atoms): 4 s on 4 vCPUs (Intel Xeon).", "Together these used 107 vCPU-hours."]}}